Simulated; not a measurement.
{"formula": "BiFe(BO3)2", "space_group": "R-3", "property": "relaxed structure and formation energy", "method": {"name": "r²SCAN+U (U = 2.5 eV on Fe)", "program": "dft", "known_error": "On oxides and halides with a U in our tests, it missed measured formation enthalpies by 0.03 eV per atom and volumes by 1% on average. Its competing phases and elements may have used one too. Put on one zero, their energies agreed within 0.13 meV per atom in nine of ten, but about one magnetic run in fifty ended in another state."}, "notes": ["A learned potential took the relaxation's first steps, and DFT finished it. No distortion of lower symmetry was looked for, except any that an order of spins or orbitals brings, so the crystal may be unstable against one.", "The values with spin–orbit coupling rest on a further run, with no atom moved and the spins started along c. All the others leave it out. In our tests on four compounds of Pb, formation energies lay 0.12 eV per atom below measured enthalpies on average without the coupling, and 0.03 below with it.", "The hull is built from a list of measured and predicted phases of these elements, in the same method. Most of those were relaxed by a learned potential and then loosely by DFT, which in a few left the potential's cell as it was.", "The energies of the metals with a U, and of O₂, F₂ and Cl₂, each have a shift that is fitted to measured formation enthalpies.", "Our list of phases has no other structure of this formula, so none was compared.", "Its gap is called direct or indirect in the zone of the magnetic cell, which is twice as large as the crystal's primitive cell and folds its bands.", "In our tests on oxides, the gap in r²SCAN with a U missed measured ones by 0.5 eV on average, and was about as often too wide as too narrow.", "r²SCAN+U can choose the wrong magnetic order, or give one to a crystal that really has none."], "structure": {"cell": {"a": 4.875, "c": 15.823}, "sites": [["Bi", "3a", 0, 0, 0], ["Fe", "3b", 0, 0, 0.5], ["B", "6c", 0, 0, 0.2399], ["O", "18f", 0.0331, 0.4069, 0.9089]], "relaxed_in": "r²SCAN+U (U = 2.5 eV on Fe)", "before_relaxation": {"source": "a calculated one, made by putting other elements into a structure from the Materials Project or the Crystallography Open Database and relaxing it with the learned potential PET-OMat", "space_group": "R-3", "cell": {"a": 4.909, "c": 16.03}, "sites": [["Bi", "3a", 0, 0, 0], ["Fe", "3b", 0, 0, 0.5], ["B", "6c", 0, 0, 0.2399], ["O", "18f", 0.0333, 0.4059, 0.9088]]}}, "values": {"formation_energy_eV_per_atom": -2.133, "energy_above_hull_meV_per_atom": 11, "band_gap_eV": 2.28, "gap_is_direct": false, "least_direct_gap_eV": 2.3, "density_g_per_cm3": 5.85, "volume_Å3_per_atom": 10.85, "magnetic_order": "antiferromagnetic", "kind_of_order_is_decided_in_this_method": true, "net_moment_μB_per_formula_unit": 0.0, "formation_energy_with_spin_orbit_eV_per_atom": -2.079, "band_gap_with_spin_orbit_eV": 2.2, "dimensions_of_bonding": 3, "is_polar": false, "nearest_neighbours_Å": {"B–O": 1.38, "Fe–O": 2.03, "Bi–O": 2.39}, "neighbours": {"Bi": "6 O at 2.39 Å [BiO₆ octahedron]", "Fe": "6 O at 2.03 Å [FeO₆ octahedron]", "B": "3 O at 1.38 Å", "O": "1 B at 1.38 Å, 1 Fe at 2.03 Å (B–O–Fe 126°) and 1 Bi at 2.39 Å"}, "shortest_distances_of_other_pairs_Å": {"Bi–Fe": 3.86}, "lowest_mixture_of_other_formulas": [{"formula": "Bi3B5O12", "space_group": "Pnma", "share_of_atoms": 0.5, "formation_energy_eV_per_atom": -2.239, "structure_is_from": "the Materials Project"}, {"formula": "Fe2O3", "space_group": "R-3c", "share_of_atoms": 0.25, "formation_energy_eV_per_atom": -1.703, "structure_is_from": "the Materials Project"}, {"formula": "BiB3O6", "space_group": "Pca2_1", "share_of_atoms": 0.25, "formation_energy_eV_per_atom": -2.396, "structure_is_from": "the Materials Project"}], "energy_above_that_mixture_meV_per_atom": 11}, "notes_on_the_results": {"notes": ["Through its 6 O, Bi shares corners with 6 Fe and 6 B. Through its 6 O, Fe shares corners with 6 Bi and 6 B. Through its 3 O, B shares corners with 3 Bi and 3 Fe.", "The formation energy is relative to rhombohedral Bi, Fe's fitted energy, α-rhombohedral B and O₂'s fitted energy.", "Occupations of the d shells' natural orbitals, out of 1 for each spin, with U = 2.5 eV on Fe: Fe, majority 1.00 × 3, 0.99 × 2 and minority 0.24 × 2, 0.08, 0.07 × 2."]}, "run_times": {"relaxation_and_ground_state": ["r²SCAN+U single point, 7 runs: from 7 s (10 atoms, 98 k-points, light settings) to 12 s (10 atoms, 98 k-points, spin-polarised) on 4 vCPUs (AMD EPYC), summing to 61 s.", "r²SCAN+U single point, 5 runs (spin-polarised): from 8 s (20 atoms, 54 k-points, light settings) to 24 s (20 atoms, 256 k-points) on 16 vCPUs (AMD EPYC), summing to 63 s.", "r²SCAN+U relaxation (10 atoms, 98 k-points, spin-polarised, 5 steps): 13 s on 16 vCPUs (AMD EPYC).", "r²SCAN+U single point with band energies, 3 runs (20 atoms, spin-polarised): from 10 s (30 k-points, bands at 13 k-points) to 58 s (256 k-points, bands at 186 k-points) on 16 vCPUs (AMD EPYC), summing to 1.7 min.", "r²SCAN+U+SOC single point with band energies (20 atoms, 30 k-points, bands at 13 k-points): 76 s on 16 vCPUs (AMD EPYC).", "Together these used 72 vCPU-minutes."]}}